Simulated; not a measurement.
{"formula": "C24H20BRb", "space_group": "I-42m", "property": "band gap under pressure", "method": {"name": "r²SCAN+rVV10, from cells of slightly less and more volume with the shape and atoms relaxed, at 0 K", "program": "dft", "known_error": "In our tests of r²SCAN on nine mostly stiff crystals without moments, the gap's dE/d ln V was on average 1.0 eV from the measured one and its dE/dP 7 meV per GPa, though a soft crystal's error per GPa can be many times that."}, "notes": ["Its molecules, chains or layers are only weakly bound to one another, so the modulus, and any slope per GPa, is rough.", "The remaining notes are on the crystal's structure and ground state.", "The gap in r²SCAN+rVV10 is typically 20 to 30% too narrow, by our tests."], "caution": "Some of these results are doubtful; see the notes after them.", "structure": {"cell": {"a": 11.008, "c": 7.984}, "sites": [["Rb", "2a", 0, 0, 0], ["B", "2b", 0, 0, 0.5], ["C", "8i", 0.0824, 0.0824, 0.3729], ["C", "8i", 0.2096, 0.2096, 0.1164], ["C", "16j", 0.0395, 0.1926, 0.3065], ["C", "16j", 0.1014, 0.2554, 0.1812], ["H", "8i", 0.2571, 0.2571, 0.0168], ["H", "16j", 0.0459, 0.2292, 0.6482], ["H", "16j", 0.0644, 0.3398, 0.1328]], "relaxed_in": "r²SCAN+rVV10", "starting_structure": "a measured one from the Crystallography Open Database"}, "values": {"gap_slope_with_pressure_meV_per_GPa": -129, "gap_slope_with_log_volume_eV": 1.25, "least_direct_gap_slope_with_log_volume_eV": 0.79, "hydrostatic_bulk_modulus_GPa": 9.7}, "ground_state": {"method": "r²SCAN+rVV10", "program": "dft", "energy_above_hull_meV_per_atom": 133, "band_gap_eV": 3.97, "magnetic_order": "none"}, "notes_on_the_results": {"notes": ["With 2% less and more volume (steps of 0.02 in ln V), and the shape and atoms relaxed, the pressure changes by +0.21 and −0.18 GPa, which is a bulk modulus of 9.7 GPa. Each 1% of volume changes a by 0.39% and c by 0.22%.", "The r²SCAN+rVV10 gap changes by −26 meV when squeezed and by +24 meV when stretched, so dE/d ln V is 1.25 eV and dE/dP is −128.7 meV per GPa.", "The least direct gap changes by −17 meV when squeezed and by +15 meV when stretched, so its dE/d ln V is 0.79 eV and its dE/dP is −81.6 meV per GPa.", "A slope of under 1 eV in the volume is within the method's error, so even its sign is unsure."]}, "run_times": {"this_property": ["r²SCAN+rVV10 relaxation in a fixed cell, 5 runs (46 atoms, 96 k-points): from 14 s (2 steps) to 37 s (7 steps) on 16 vCPUs (AMD EPYC), summing to 2.0 min.", "r²SCAN+rVV10 single point with band energies, 3 runs (46 atoms, 3×3×3 k-mesh, bands at 32 k-points): 12 to 15 s each on 16 vCPUs (AMD EPYC), summing to 41 s.", "Together these used 43 vCPU-minutes."]}}